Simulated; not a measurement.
{"formula": "CuN3", "space_group": "I4_1/a", "property": "formation and cohesive energy", "units": {"formation energy": "eV per atom", "cohesive energy": "eV per atom"}, "notes": ["These energies are for 0 K, without zero-point motion, and without spin–orbit coupling unless their method names it.", "The starting structure is a measured one from the Crystallography Open Database, with 16 atoms in the primitive cell.", "A method without structure_from relaxed the crystal itself. Its time sums all of its runs on this crystal, with any search of magnetic orders. A method with structure_from starts from that ground state, whose runs its time leaves out, and so does one with relaxed_again_from, which then relaxes the crystal by its own method. Runs on elements and free atoms, which many crystals share, are mostly left out too. Machines differ, so like runs' times can differ severalfold. K-points are counted before symmetry."], "calculated": {"the local density approximation": [{"method": "LDA", "program": "our DFT code", "notes": ["Its PAW files were made for PBE, and in tests two programs' LDA formation energies typically differed by 0.01 eV per atom, and by 0.02 in oxides."], "values": {"formation energy": 0.345}, "vCPU_hours": 0.21, "longest_run": "Our DFT code, LDA relaxation (16 atoms, 45 k-points, 20 steps): 47 s on 4 vCPUs (AMD EPYC)"}], "GGAs": [{"method": "AM05", "program": "VASP 6.6.1", "notes": ["H₂ and N₂ may have been run in smaller boxes in this functional, which moves their energies by about 4 and 3 meV per atom."], "caution": "Some of these results are doubtful; see the notes after them.", "values": {"formation energy": 0.555}, "notes_on_the_results": {"notes": ["Its relaxation moved far from the starting structure, so its bonding may differ from the real crystal's."]}}, {"method": "BLYP", "program": "our DFT code", "values": {"formation energy": 0.596}, "vCPU_hours": 1.0, "longest_run": "Our DFT code, BLYP relaxation (16 atoms, 24 k-points, 34 steps): 3.0 min on 4 vCPUs (AMD EPYC)"}, {"method": "PBE", "program": "VASP 6.6.1", "values": {"formation energy": 0.583}}, {"method": "PBE", "program": "our DFT code", "values": {"formation energy": 0.595}, "vCPU_hours": 0.32, "longest_run": "Our DFT code, PBE relaxation, unconverged (16 atoms, 45 k-points, 30 steps): 2.3 min on 4 vCPUs (Intel Xeon)"}, {"method": "PBEsol", "program": "our DFT code", "values": {"formation energy": 0.536}, "vCPU_hours": 0.14, "longest_run": "Our DFT code, PBEsol relaxation (16 atoms, 45 k-points, 17 steps): 44 s on 4 vCPUs (AMD EPYC)"}, {"method": "PBEsol", "program": "VASP 6.6.1", "values": {"formation energy": 0.523}}, {"method": "revPBE", "program": "our DFT code", "values": {"formation energy": 0.65}, "vCPU_hours": 0.53, "longest_run": "Our DFT code, revPBE relaxation (16 atoms, 24 k-points, 19 steps): 1.7 min on 4 vCPUs (AMD EPYC)"}, {"method": "RPBE", "program": "our DFT code", "values": {"formation energy": 0.642}, "vCPU_hours": 0.41, "longest_run": "Our DFT code, RPBE relaxation (16 atoms, 32 k-points, 21 steps): 1.9 min on 4 vCPUs (Intel Xeon)"}], "GGAs with dispersion forces": [{"method": "BEEF-vdW", "program": "VASP 6.6.1", "values": {"formation energy": 0.608}}, {"method": "optB86b-vdW", "program": "VASP 6.6.1", "values": {"formation energy": 0.527}}, {"method": "optB88-vdW", "program": "VASP 6.6.1", "values": {"formation energy": 0.526}}, {"method": "PBE+D3", "program": "our DFT code", "values": {"formation energy": 0.61}, "vCPU_hours": 0.11, "longest_run": "Our DFT code, PBE+D3 relaxation (16 atoms, 45 k-points, 13 steps): 23 s on 4 vCPUs (AMD EPYC)"}, {"method": "rev-vdW-DF2", "program": "VASP 6.6.1", "values": {"formation energy": 0.543}}, {"method": "revPBE+D3", "program": "our DFT code", "values": {"formation energy": 0.712}, "vCPU_hours": 0.15, "longest_run": "Our DFT code, revPBE+D3 relaxation (16 atoms, 45 k-points, 12 steps): 48 s on 4 vCPUs (Intel Xeon)"}, {"method": "rVV10", "program": "VASP 6.6.1", "values": {"formation energy": 0.546}}, {"method": "vdW-DF-cx", "program": "VASP 6.6.1", "values": {"formation energy": 0.552}}, {"method": "vdW-DF2", "program": "VASP 6.6.1", "values": {"formation energy": 0.576}}, {"method": "vdW-DF3-opt2", "program": "VASP 6.6.1", "values": {"formation energy": 0.512}}], "meta-GGAs": [{"method": "LAK", "program": "VASP 6.6.1", "values": {"formation energy": 0.516}, "notes_on_the_results": {"notes": ["Its relaxed structure has space group I4_1/amd, to within 0.1 Å."]}}, {"method": "MS2", "program": "VASP 6.6.1", "values": {"formation energy": 0.789}}, {"method": "OFR2", "program": "VASP 6.6.1", "notes": ["In our tests this functional took one or more elements, which it isn't run on, to energies that seem too low by over 0.1 eV per atom. A compound could do the same."], "values": {"formation energy": 0.586}}, {"method": "revTPSS", "program": "VASP 6.6.1", "notes": ["In our tests this functional took one or more elements, which it isn't run on, to energies that seem too low by over 0.1 eV per atom. A compound could do the same."], "values": {"formation energy": 0.763}}, {"method": "r²SCAN", "program": "our DFT code", "values": {"formation energy": 0.603, "cohesive energy": 3.96}, "vCPU_hours": 0.22, "longest_run": "Our DFT code, r²SCAN relaxation (16 atoms, 45 k-points, 11 steps): 39 s on 4 vCPUs (AMD EPYC)"}, {"method": "r²SCAN", "program": "VASP 6.6.1", "values": {"formation energy": 0.595, "cohesive energy": 3.96}}, {"method": "r²SCAN", "program": "ABINIT 10.8.3", "notes": ["With this program's PAW files, the formation energies of some oxides, nitrides and fluorides lay 0.04 to 0.07 eV per atom from another program's in tests."], "values": {"formation energy": 0.598}}, {"method": "r²SCAN+D3", "program": "our DFT code", "values": {"formation energy": 0.591}, "vCPU_hours": 0.23, "longest_run": "Our DFT code, r²SCAN+D3 relaxation (16 atoms, 45 k-points, 11 steps): 37 s on 4 vCPUs (AMD EPYC)"}, {"method": "r²SCAN+D4", "program": "our DFT code", "values": {"formation energy": 0.573}, "vCPU_hours": 0.21, "longest_run": "Our DFT code, r²SCAN+D4 relaxation (16 atoms, 45 k-points, 14 steps): 49 s on 4 vCPUs (AMD EPYC)"}, {"method": "r²SCAN+rVV10", "program": "our DFT code", "values": {"formation energy": 0.563, "cohesive energy": 4.07}, "vCPU_hours": 0.64, "longest_run": "Our DFT code, r²SCAN+rVV10 relaxation (16 atoms, 32 k-points, 8 steps): 77 s on 4 vCPUs (AMD EPYC)"}, {"method": "r²SCAN-L", "program": "VASP 6.6.1", "notes": ["In our tests this functional took one or more elements, which it isn't run on, to energies that seem too low by over 0.1 eV per atom. A compound could do the same."], "values": {"formation energy": 0.604}}, {"method": "SCAN", "program": "VASP 6.6.1", "values": {"formation energy": 0.609}}], "hybrid functionals": [{"method": "B3LYP", "program": "our DFT code", "values": {"formation energy": 0.614}, "vCPU_hours": 5.1, "longest_run": "Our DFT code, B3LYP relaxation (16 atoms, 45 k-points, 32 steps): 17 min on 16 vCPUs (AMD EPYC)"}, {"method": "HSE06", "program": "our DFT code", "values": {"formation energy": 0.617}, "vCPU_hours": 4.4, "longest_run": "Our DFT code, HSE06 relaxation (16 atoms, 45 k-points, 19 steps): 15 min on 16 vCPUs (Intel Xeon)"}, {"method": "HSE06+D3", "program": "our DFT code", "values": {"formation energy": 0.659}, "vCPU_hours": 3.2, "longest_run": "Our DFT code, HSE06+D3 relaxation (16 atoms, 45 k-points, 14 steps): 7.9 min on 16 vCPUs (AMD EPYC)"}, {"method": "HSEsol", "program": "our DFT code", "values": {"formation energy": 0.574}, "vCPU_hours": 3.0, "longest_run": "Our DFT code, HSEsol relaxation (16 atoms, 45 k-points, 19 steps): 9.0 min on 16 vCPUs (AMD EPYC)"}, {"method": "PBE0", "program": "our DFT code", "values": {"formation energy": 0.621}, "vCPU_hours": 3.1, "longest_run": "Our DFT code, PBE0 relaxation (16 atoms, 45 k-points, 19 steps): 9.1 min on 16 vCPUs (AMD EPYC)"}, {"method": "r²SCAN0", "program": "our DFT code", "values": {"formation energy": 0.612}, "vCPU_hours": 1.6, "longest_run": "Our DFT code, r²SCAN0 relaxation (16 atoms, 45 k-points, 11 steps): 4.8 min on 16 vCPUs (AMD EPYC)"}, {"method": "r²SCANh", "program": "our DFT code", "values": {"formation energy": 0.609}, "vCPU_hours": 0.92, "longest_run": "Our DFT code, r²SCANh relaxation (16 atoms, 45 k-points, 8 steps): 2.2 min on 16 vCPUs (AMD EPYC)"}]}, "notes_on_the_results": {"notes_on_several_methods": [{"methods": ["LDA", "BLYP", "PBE", "PBEsol", "revPBE", "RPBE", "BEEF-vdW", "optB86b-vdW", "optB88-vdW", "PBE+D3", "rev-vdW-DF2", "revPBE+D3", "rVV10", "vdW-DF-cx", "vdW-DF2", "vdW-DF3-opt2", "MS2", "OFR2", "revTPSS", "r²SCAN", "r²SCAN+D3", "r²SCAN+D4", "r²SCAN+rVV10", "r²SCAN-L", "SCAN", "B3LYP", "HSE06", "HSE06+D3", "HSEsol", "PBE0", "r²SCAN0", "r²SCANh"], "note": "Its relaxed structure has space group I4_1/amd."}]}}